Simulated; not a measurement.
{"formula": "Ni14IrZn", "space_group": "Amm2", "property": "orbital make-up of the electronic states", "method": {"name": "r²SCAN, with Löwdin's projections of the states", "program": "our DFT code", "known_error": "In our tests on 61 crystals, our DFT code and VASP agreed within 0.05 eV on a centre and 1 point on a share nine times in ten, but another choice of orbitals often changes a share by 10 to 60% of itself, and typically moves a centre by 0.1 eV, or by 0.3 for an early metal's d and 0.7 for a metal's p."}, "notes": ["Our DFT code projects the states on free atoms' orbitals, made orthogonal by Löwdin's method, and our own script averages over energy, so counts and shares are approximate.", "A shell's centre is the mean energy of the middle 80% of its filled states, over all its element's atoms, and its marks are the means around their 10% and 90% points. Its count includes its share of the bonds, so a formally empty shell has one too.", "In our tests against measurement (in arXiv:1505.05245 and arXiv:2007.11150), r²SCAN put the d states of Zn and Cd 1.6 to 3.2 eV too high.", "Energies are from the Fermi level, and states are counted down to −12 eV, or −17 for Zn 3d. A shell may have gaps between its marks, so its centre is a mean and needn't be a level. Weight in a distant band can pull a mark far out, and the centre too.", "Densities of states are of both spins, and are converged to about 5%, except beside narrow peaks and in dips. Those at the Fermi level are averaged over about 0.1 eV, so beside a steep edge they take in its tail.", "The rest of the states lies in shells that aren't named, such as most elements' outer s, or in no orbital, as between the atoms. Most metals' empty p shells aren't projected on, so their neighbours' counts and shares take in part of that weight.", "These states are calculated without spin–orbit coupling, which would split Ir 5d.", "The remaining notes are on the crystal's structure and ground state.", "r²SCAN can give a metal moments that are too large, or that the real one lacks, and can choose the wrong order."], "values": {"filled_shells": {"Ni 3d": {"electrons_per_atom": 8.8, "centre_eV": -2.25, "lower_mark_eV": -4.2, "upper_mark_eV": -0.7}, "Ir 5d": {"electrons_per_atom": 8.2, "centre_eV": -3.54, "lower_mark_eV": -5.9, "upper_mark_eV": -0.7}, "Zn 3d": {"electrons_per_atom": 9.9, "centre_eV": -7.52, "lower_mark_eV": -7.7, "upper_mark_eV": -6.4}}, "states_at_the_fermi_level_per_eV_per_atom": 1.13, "mean_states_per_eV_per_atom_in_ranges_from_the_fermi_level": {"−1.5 to 0 eV": 1.79, "−0.3 to 0 eV": 1.11, "0 to 0.3 eV": 1.0, "0 to 1.5 eV": 0.65}, "shares_at_the_fermi_level_percent": {"Ni 3d": 87, "Ir 5d": 5, "the rest": 8}, "states_at_the_fermi_level_per_eV_per_atom_of_its_element": {"Ni 3d": 1.12, "Ir 5d": 0.87, "Zn 3d": 0.023}}, "structure": {"cell": {"a": 8.141, "b": 4.991, "c": 8.643}, "sites": [["Ni", "2a", 0, 0, 0], ["Ni", "2a", 0, 0, 0.5005], ["Ni", "4c", 0.2461, 0, 0.1667], ["Ni", "4c", 0.2468, 0, 0.6659], ["Ni", "4d", 0, 0.2511, 0.2492], ["Ni", "4e", 0.5, 0.2487, 0.5829], ["Ni", "8f", 0.2447, 0.251, 0.9178], ["Ir", "2b", 0.5, 0, 0.8326], ["Zn", "2b", 0.5, 0, 0.333]], "relaxed_in": "r²SCAN", "starting_structure": "a calculated one from the Alexandria database"}, "ground_state": {"method": "r²SCAN", "program": "our DFT code", "energy_above_hull_meV_per_atom": 34, "magnetic_order": "ferromagnetic"}, "notes_on_the_results": {"notes": ["Within 1.5 eV of the Fermi level the density of states, per eV and atom and averaged over about 0.1 eV, is highest (2.87) at −1.15 eV. Within 1.5 eV of the Fermi level it is lowest (0.29) at +1.40 eV."]}, "run_times": {"this_property": ["Our DFT code, r²SCAN single point with density of states (16 atoms, 320 k-points, 1,800-point k-mesh for the density of states, spin-polarised): 3.2 min on 16 vCPUs (AMD EPYC)."]}}